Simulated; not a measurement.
{"formula": "BaCuAl2", "space_group": "R3m", "property": "plasma frequency and Fermi velocity", "method": {"name": "r²SCAN", "program": "The DFT code and BoltzTraP2 26.3.1", "known_error": "In our tests on 28 metals, its plasma frequencies missed the measured ones by 13% in the median and were mostly too high, most of all in the magnets Fe and FeSn, at 1.7 and 2.6 times the measured."}, "notes": ["BoltzTraP2 interpolated the bands from 517 irreducible k-points. The sums over the Fermi surface are at 300 K, without spin–orbit coupling. The plasma frequency is Drude's, unscreened. All electrons are taken to have one mean free path λ, which isn't calculated. Correlations that make electrons heavier are left out.", "These are the figures of the magnetic order that is given, and can change much with that order."], "caution": "The crystal's structure or ground state is in some doubt; see the notes after the results.", "values": {"plasma_frequency_eV": 4.0, "rms_fermi_velocity_1e5_m_per_s": 5.26, "resistivity_times_mean_free_path_1e-16_ohm_m2": 18.4, "lowest_plasma_frequency_eV": 2.75, "highest_plasma_frequency_eV": 4.5, "resistivity_times_mean_free_path_along_best_axis_1e-16_ohm_m2": 15.3, "resistivity_times_mean_free_path_along_worst_axis_1e-16_ohm_m2": 30.9, "spin_polarisation_of_current_percent": -8}, "structure": {"cell": {"a": 4.32, "c": 18.508}, "sites": [["Ba", "3a", 0, 0, 0], ["Cu", "3a", 0, 0, 0.18], ["Al", "3a", 0, 0, 0.5233], ["Al", "3a", 0, 0, 0.804]], "relaxed_in": "r²SCAN", "starting_structure": "a calculated one from the Alexandria database"}, "ground_state": {"method": "r²SCAN", "program": "dft", "energy_above_hull_meV_per_atom": 69, "magnetic_order": "ferromagnetic", "kind_of_order_is_decided_in_this_method": false}, "notes_on_the_results": {"notes": ["The plasma frequency is 4.50 eV in the ab plane and 2.75 along c, with a root mean square of 4.00.", "The resistivity times λ is 15.3 × 10⁻¹⁶ Ω m² in the ab plane and 30.9 along c, with a harmonic mean of 18.4.", "The mean plasma frequency is 2.71 eV for the majority spin and 2.95 eV for the minority spin, which add in squares. In these sums the two spins have 0.18 and 0.37 states per eV and atom, with root-mean-square velocities of 6.16 and 4.75 × 10⁵ m/s. With one relaxation time, the current's spin polarisation is 8%, in favour of the minority spin.", "The remaining notes are on the crystal's structure and ground state.", "The crystal lies 69 meV per atom above another structure of this formula, one built by analogy with a form of MgCuAl₂, in space group Cmcm.", "The magnetic order is undecided, since no order with opposed spins was tried. DFT often gives a metal weak moments that the real one lacks, so this one's may not be real."]}, "run_times": {"this_property": ["r²SCAN single point with band energies, 5 runs (4 atoms, 2,560 k-points, spin-polarised): from 11 s (bands at 320 k-points) to 26 s (bands at 264 k-points) on 16 vCPUs, summing to 93 s.", "BoltzTraP2, band interpolation and Boltzmann transport, 3 runs (4 atoms, 8 bands): from 16 s (264 irreducible k-points) to 21 s (98 irreducible k-points) on 4 vCPUs, summing to 55 s.", "Together these used 28 vCPU-minutes."]}}